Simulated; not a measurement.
{"formula": "VFe3Ga", "space_group": "Cmcm", "property": "Bader charges", "method": {"name": "r²SCAN, with Bader's analysis of the density", "program": "our DFT code", "known_error": "In our tests on over 100 crystals, our DFT code's and VASP's mean charges of an element differed by 0.01 e in the median, and by about 0.3 e at most, in perchlorates, where our DFT code's match a calculation with all the electrons."}, "notes": ["Sites are numbered by element in the order of the structure's list, and are given only where an element's atoms differ by 0.05 e or more.", "A Bader charge is not an oxidation state: in a salt it's usually smaller, and in an alloy it also counts how the atoms share the space.", "Our own script averages the atoms' charges, and gives any maximum of the density on a bond between two like atoms of a non-metal or metalloid to those atoms.", "Electrons between the atoms, as in an electride, count as an atom's unless the density has a maximum there.", "The remaining notes are on the crystal's structure and ground state.", "r²SCAN puts the magnetic metals Cr, Fe and Co too low in energy beside many of their compounds, so one that has been made can seem unstable, most of all where that element is among its competing phases.", "r²SCAN can give a metal moments that are too large, or that the real one lacks, and can choose the wrong order."], "caution": "The crystal's structure or ground state is in some doubt; see the notes after the results.", "structure": {"cell": {"a": 4.217, "b": 13.99, "c": 4.202}, "sites": [["V", "4c", 0, 0.1522, 0.25], ["Fe", "4c", 0, 0.5452, 0.25], ["Fe", "4c", 0, 0.7497, 0.25], ["Fe", "4c", 0, 0.9538, 0.25], ["Ga", "4c", 0, 0.353, 0.25]], "relaxed_in": "r²SCAN", "starting_structure": "a calculated one from the Alexandria database"}, "values": {"mean_charges_e": {"V": 0.86, "Fe": -0.21, "Ga": -0.23}, "charges_of_unlike_sites_e": {"Fe1": -0.11, "Fe2": -0.36, "Fe3": -0.16}, "mean_basin_volumes_Å3": {"V": 10.5, "Fe": 12.6, "Ga": 13.7}}, "ground_state": {"method": "r²SCAN", "program": "our DFT code", "energy_above_hull_meV_per_atom": 29, "magnetic_order": "ferrimagnetic", "kind_of_order_is_decided_in_this_method": false}, "notes_on_the_results": {"notes": ["The remaining notes are on the crystal's structure and ground state.", "The magnetic order is undecided, since the lowest states are too close to rank with confidence."]}, "run_times": {"this_property": ["Our DFT code, r²SCAN single point with Bader charges (10 atoms, 720 k-points, spin-polarised): 56 s on 16 vCPUs (AMD EPYC)."]}}